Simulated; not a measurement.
{"formula": "WO3", "space_group": "P2_1/c", "property": "electric field gradients and quadrupole couplings", "method": {"name": "r²SCAN", "program": "dft", "known_error": "In our tests on 74 crystals, 83 quadrupole couplings of various elements lay typically 10% from the measured ones, and within 25% four times in five, though small ones can be far off."}, "notes": ["The gradients are for atoms at rest. Vzz is the tensor's principal value of largest size. A coupling is the size of eQVzz/h, for the isotope's tabulated quadrupole moment Q (Stone, IAEA, INDC(NDS)-0833, 2021). A site's number counts its element's sites in the structure's order.", "Spin–orbit coupling is left out, which can move the gradients at and beside W. In our tests it moved some heavy elements' by next to nothing, and Bi's in Bi₂Se₃ by over half.", "We haven't compared a gradient at W with measurement, so the known error doesn't cover it.", "The remaining notes are on the crystal's structure and ground state.", "The gap in r²SCAN is typically 20 to 30% too narrow, by our tests."], "caution": "Some of these results are doubtful; see the notes after them.", "structure": {"cell": {"a": 3.879, "b": 7.634, "c": 7.402, "beta": 89.95}, "sites": [["W", "4e", 0.0525, 0.2189, 0.2511], ["O", "4e", -0.0016, 0.2849, 1.0018], ["O", "4e", 0.0054, 0.5094, 0.7144], ["O", "4e", 0.4937, 0.7378, 0.2504]], "relaxed_in": "r²SCAN", "starting_structure": "a calculated one from the Materials Project"}, "values": {"sites": {"W": {"Vzz_1e21_V_per_m2": 13.5, "asymmetry": 0.89}, "O1": {"Vzz_1e21_V_per_m2": 5.56, "asymmetry": 0.11, "Vzz_axis": "along c (towards a neighbouring W)", "isotope": "17O", "quadrupole_coupling_size_MHz": 3.44, "highest_NQR_line_MHz": 1.03}, "O2": {"Vzz_1e21_V_per_m2": 3.24, "asymmetry": 0.36, "Vzz_axis": "at 20° to its shortest bond (to W)", "isotope": "17O", "quadrupole_coupling_size_MHz": 2.0, "highest_NQR_line_MHz": 0.587}, "O3": {"Vzz_1e21_V_per_m2": 2.68, "asymmetry": 0.39, "Vzz_axis": "towards a neighbouring W", "isotope": "17O", "quadrupole_coupling_size_MHz": 1.66, "highest_NQR_line_MHz": 0.483}}}, "ground_state": {"method": "r²SCAN", "program": "dft", "energy_above_hull_meV_per_atom": 5, "magnetic_order": "none"}, "notes_on_the_results": {"notes": ["By Löwdin's projections, O1's p orbital along the axis of Vzz holds 1.54 electrons, and the two across it 1.68 each on average; O2's p orbital along the axis of Vzz holds 1.56 electrons, and the two across it 1.64 each on average; O3's p orbital along the axis of Vzz holds 1.57 electrons, and the two across it 1.63 each on average. These counts move charge from anions to cations, so they compare only between sites with like neighbours, and to about 0.03 electron. So small an imbalance says little about the gradient.", "Where the asymmetry is near 1, Vzz's sign and axis say little.", "The remaining notes are on the crystal's structure and ground state.", "The crystal lies 5 meV per atom above another structure of this formula, a measured one (COD 2106293) in space group P-1."]}, "run_times": {"this_property": ["r²SCAN single point with electric field gradients (16 atoms, 192 k-points): 9 s on 16 vCPUs (AMD EPYC).", "r²SCAN single point (16 atoms, 192 k-points): 10 s on 16 vCPUs (AMD EPYC).", "Together these used 5.1 vCPU-minutes."]}}